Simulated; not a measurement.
{"formula": "Ba2EuReO6", "space_group": "Fm-3m", "property": "magnetic ground state among collinear orders", "method": {"name": "r²SCAN", "program": "dft", "known_error": "On compounds whose moments are Eu's in our tests, it told rightly whether a magnet has a net moment or is an antiferromagnet in 40 of 65, gave a net moment to 25 of the 51 antiferromagnets, and gave moments to all 6 that have no magnetic order. Its competing phases and elements may have used one too. Put on one zero, their energies agreed within 0.13 meV per atom in nine of ten, but about one magnetic run in fifty ended in another state."}, "notes": ["The moments are spins alone, and a site's is that within a sphere whose radius is about 0.4 of its atom's shortest bond. That holds only a third to three quarters of a 4d or 5d ion's spin.", "The values with spin–orbit coupling rest on a further run, with no atom moved and the spins started along c. All the others leave it out.", "The polarisation is averaged over about 0.1 eV.", "Eu's filled 4f levels lie too high, and can add states of one spin at the Fermi level, so the polarisation may be far too large.", "r²SCAN puts Eu's filled 4f levels too high, which narrows the gap of a compound of divalent Eu or closes it, and its volume can be 5% too small. It also binds trivalent Eu too weakly, by about 0.6 eV for each Eu atom beyond its usual error, in our test against measurement.", "Without a U, r²SCAN can turn an insulating oxide or halide with moments into a metal.", "The magnetic orders were compared without spin–orbit coupling, which is strong on Re, and can change which is lowest.", "r²SCAN can give a metal moments that are too large, or that the real one lacks, and can choose the wrong order."], "caution": "Some of these results are doubtful; see the notes after them.", "values": {"magnetic_order": "ferromagnetic", "kind_of_order_is_decided_in_this_method": true, "net_moment_μB_per_formula_unit": 8.0, "magnetisation_T": 0.61, "site_moments_μB": {"Eu": 6.29, "Re": 0.68}, "spin_polarisation_at_fermi_level_percent": 100, "whole_band_gap_of_the_insulating_spin_eV": 2.99, "with_spin_orbit": {"sizes_of_spin_moments_μB": {"Eu": 6.24, "Re": 0.66}, "net_spin_moment_μB_per_formula_unit": 7.91}, "without_it_on_the_same_k_points": {"sizes_of_spin_moments_μB": {"Eu": 6.29, "Re": 0.68}, "net_spin_moment_μB_per_formula_unit": 8.0}, "list_of_orders": [{"order": "parallel spins", "energy_meV_per_magnetic_atom": 0}, {"order": "spins opposed in 2/3 of the Re–Re pairs at 6.01 Å, 2/3 of the Eu–Eu pairs at 6.01 Å and 1/3 of the Eu–Re pairs at 4.25 Å", "energy_meV_per_magnetic_atom": 6.5}, {"order": "spins opposed in half of the Re–Re pairs at 6.01 Å, half of the Eu–Eu pairs at 6.01 Å and 1/3 of the Eu–Re pairs at 4.25 Å", "energy_meV_per_magnetic_atom": 7.0}]}, "structure": {"cell": {"a": 8.503}, "sites": [["Ba", "8c", 0.25, 0.25, 0.25], ["Eu", "4a", 0, 0, 0], ["Re", "4b", 0.5, 0.5, 0.5], ["O", "24e", 0.2724, 0, 0]], "relaxed_in": "r²SCAN", "starting_structure": "a calculated one from the Materials Project"}, "ground_state": {"method": "r²SCAN", "program": "dft", "energy_above_hull_meV_per_atom": 0}, "notes_on_the_results": {"notes": ["By their coarse meshes of k-points, the list's energies can be several meV off.", "Its Eu has a moment of about 6 μB, which marks it as trivalent, or nearly so. The real trivalent ion has no moment in its ground state, since its orbital moment, which is left out here, cancels its spin. r²SCAN also puts its one empty majority-spin 4f level at or just above the Fermi level, which closes any real gap or makes it far too narrow.", "This is the lowest state found from 15 collinear starts. The list's distances and energies, per Eu or Re atom, are from rougher runs with fewer k-points, on the structure relaxed from parallel spins. With the two compared states relaxed and with the full k-points, the best other state lies 4.3 meV per Eu or Re atom higher. The list leaves out further states, from +14.3 up.", "The Re ions lie on a symmetry axis and, by a rough count from the net moment, may have their d level partly filled. Uniform strains that split it led to no clearly lower state, but no run started from a Jahn–Teller distortion that alternates from ion to ion. So r²SCAN could have missed a gap that needs such a distortion, or an order of the orbitals or charges.", "It is a half-metal, with its gap in the minority spin."]}}